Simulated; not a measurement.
{"formula": "Li2CdO2", "space_group": "P-3m1", "property": "effective masses", "method": {"name": "r²SCAN without spin–orbit coupling or phonons, as the bare bands' conductivity masses, averaged over each edge's carriers at 300 K", "program": "The DFT code and BoltzTraP2 26.3.1", "known_error": "In our tests against HSE06 with spin–orbit coupling, r²SCAN's mean masses were 8% off for the electrons of 12 semiconductors and 13% off for the holes of nine, which were mostly too light."}, "notes": ["A carrier's mass is the harmonic mean over directions.", "The distance to the next band is the least at one k-point, among the states within 0.1 eV of the edge.", "The remaining notes are on the crystal's structure and ground state.", "The gap in r²SCAN is typically 20 to 30% too narrow, by our tests."], "structure": {"cell": {"a": 3.279, "c": 5.421}, "sites": [["Li", "2d", "1/3", "2/3", 0.3732], ["Cd", "1a", 0, 0, 0], ["O", "2d", "1/3", "2/3", 0.7381]], "relaxed_in": "r²SCAN", "starting_structure": "a calculated one, made by putting other elements into a structure from the Materials Project or the Crystallography Open Database and relaxing it with the learned potential PET-OMat"}, "values": {"electron_mass_mₑ": 0.43, "electron_masses_by_direction_mₑ": {"in the ab plane": 0.43, "along c": 0.42}, "electron_density_of_states_mass_mₑ": 0.42, "effective_density_of_conduction_states_at_300_K_per_cm3": 6.8e+18, "conduction_bottom_at": "Γ", "distance_to_the_next_conduction_band_eV": 4.44, "hole_mass_mₑ": 1.4, "hole_masses_by_direction_mₑ": {"in the ab plane": 1.1, "along c": 3.1}, "hole_density_of_states_mass_mₑ": 3.8, "effective_density_of_valence_states_at_300_K_per_cm3": 1.9e+20, "valence_top_at": "A", "distance_to_the_next_valence_band_eV": 0.0}, "ground_state": {"method": "r²SCAN", "program": "dft", "energy_above_hull_meV_per_atom": 0, "magnetic_order": "none"}, "notes_on_the_results": {"notes": ["Two bands meet at the valence top, to within 5 meV."]}, "run_times": {"this_property": ["r²SCAN single point with band energies, 5 runs (5 atoms, 240 k-points): from 6 s (bands at 147 k-points) to 9 s (bands at 296 k-points) on 4 vCPUs, summing to 36 s.", "BoltzTraP2, band interpolation and Boltzmann transport (5 atoms, 3 bands, 649 irreducible k-points): 22 s on 4 vCPUs (AMD EPYC).", "Together these used 3.9 vCPU-minutes."]}}